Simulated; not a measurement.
{"formula": "Zr2Al4C5", "space_group": "R-3m", "property": "optical response and colour of a metal", "method": {"name": "r²SCAN", "program": "dft", "known_error": "In our tests on 21 metals, its reflectance near 633 nm missed the measured one by 4 percentage points in the median, but by 19 to 28 in copper, TiN and AuAl₂, and in an earlier test by 38 in VN."}, "notes": ["The spectrum is that of independent particles, without local fields or spin–orbit coupling. The free electrons' damping isn't calculated, but taken as 0.1 eV. The transitions between bands are smeared by 0.1 eV, and their lifetimes, which would smooth peaks and dips, are left out.", "A reflectance is a flat surface's at normal incidence, and the colour is that of its mirror reflection in daylight. They and ε are means over polarisations. The film is free-standing and has that mean ε, and the sunlight is AM1.5G. The sphere is far smaller than the wavelength, and a value for a range is a mean over photon energy. The dip is the lowest clear local minimum from 390 to 750 nm, and its place is only rough.", "The lowest plasmon is taken as the first energy at which ε₁ rises through zero with an ε₂ under 2, or under 5 if that zero is sharp. The strongest peak of energy loss can lie far higher. Over 8 eV ε₁ often grazes zero, so the plasmon can be many eV wide, and another zero could have counted. Its energy hasn't been tested against measurement.", "The remaining notes are on the crystal's structure and ground state.", "A measured crystal that otherwise matches it is reported with a distortion to a lower symmetry, which the calculated one lacks."], "structure": {"cell": {"a": 3.342, "c": 41.013}, "sites": [["Zr", "6c", 0, 0, 0.3665], ["Al", "6c", 0, 0, 0.0891], ["Al", "6c", 0, 0, 0.1891], ["C", "3a", 0, 0, 0], ["C", "6c", 0, 0, 0.1363], ["C", "6c", 0, 0, 0.2662]], "relaxed_in": "r²SCAN", "starting_structure": "a measured one from the Crystallography Open Database"}, "values": {"unscreened_plasma_energy_of_free_electrons_eV": 2.35, "least_unscreened_plasma_energy_over_polarisations_eV": 1.1, "polarisation_of_plasmon_and_onset": "across c", "lowest_plasmon_eV": 19.95, "interband_onset_eV": null, "reflectance_percent": {"450 nm": 22, "550 nm": 33, "633 nm": 46, "650 nm": 45}, "permittivity_at_633_nm": {"ε1": 4.6, "ε2": 15}, "dip_in_reflectance": {"wavelength_nm": 460, "reflectance_percent": 22}, "interband_ε2": {"0.5 eV": 9.9, "0.75 eV": 5.0, "1 eV": 6.8, "1.25 eV": 9.6, "1.5 eV": 9.6, "2 eV": 14, "3 eV": 4.5, "5 eV": 7.6}, "colour_CIELAB": {"L*": 66, "a*": 9, "b*": 19, "C*": 21}, "sunlight_absorbed_by_an_opaque_piece_percent": 64, "daylight_through_a_10_nm_film_percent": 47, "width_of_hyperbolic_range_eV": 0.0, "absorption_of_a_small_sphere_in_water_um2_per_um3": {"400 to 700 nm": 15, "700 to 1350 nm": 4.8}, "mean_interband_ε2_from_800_to_2500_nm": 7.8}, "ground_state": {"method": "r²SCAN", "program": "dft", "energy_above_hull_meV_per_atom": 28, "magnetic_order": "none"}, "notes_on_the_results": {"notes": ["The free electrons' plasma energy is 2.35 eV (2.8 across c and 1.1 along c). The plasmon is given for light polarised across c, where the crystal conducts best. That polarisation's ε₁ first rises through zero at 0.76 eV, but with an ε₂ of 5.0 that is too damped to count as a plasmon. With such a loss a zero counts only if its width is under a fifth of its energy, and this one's is 0.20 eV, which depends on the assumed damping. The lowest zero that is sharp, or has little loss, is the plasmon at 19.95 eV.", "Up to 8 eV, the mean ε₂ of the transitions between bands has local peaks of 15 at 1.9 eV, 9.8 at 4.6 eV and 11 at 6.1 eV. For light polarised across c, the ε₂ of the transitions between bands is already over 1 at 0.3 eV, the lowest energy that is looked at, so no onset is given. A clear window, in which it stays under 1 just above the plasmon, is looked for only where the plasmon lies under 5 eV.", "At 633 nm, depending on the polarisation, it reflects 48% across c and 43% along c, a contrast of 5 points.", "Between 0.5 and 5 eV, a small sphere of it in water absorbs with its most prominent peak at 2.24 eV, where its cross-section for each volume is 22 μm² per μm³ and ε is 0.66 + 7.3i for the polarisation that absorbs most. By 5 eV that cross-section has risen further, to 28. The sphere's plasmon needs ε₁ near −3.5 and a small ε₂.", "From 7.08 eV to 7.60 eV, ε₁ is negative for one polarisation and positive for another, and that is the widest of several such stretches. But to count as hyperbolic it has to be larger in size than ε₂ in both, and no such range is 0.05 eV wide. Within that stretch it comes nearest at 7.44 eV, where ε is 1.1 + 10i across c and −0.72 + 9.0i along c.", "The remaining notes are on the crystal's structure and ground state.", "The crystal's relaxation began in space group R3m with 11 atoms in the primitive cell, and ended within 0.03 Å of the higher symmetry of space group R-3m."]}, "run_times": {"this_property": ["r²SCAN single point with independent-particle optics (11 atoms, 578 k-points, 53 empty bands): 5.1 min on 4 vCPUs (AMD EPYC)."]}}